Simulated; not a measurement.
{"fragment": "Ti(CH3)", "formula": "TiCH3", "face": "C49-TiSi₂(021)", "about": "Part of a network of reactions for the thermal atomic layer deposition of TiSi2 on itself. The slab was cut from the crystal at rev-vdW-DF2's lattice (a = 3.537, b = 13.585, c = 3.572 Å), and is 8.6 Å thick, with its lowest 56% of atoms held and Si outermost. In rev-vdW-DF2 it had the lowest surface energy, by only 0.1%, of 34 endings of 9 low-index faces that aren't polar, each in its smallest cell, at chemical potentials midway between those of the film's equilibria with its two neighbouring solids. In rev-vdW-DF2's tests of this slab with Cl, CO and an adatom, a finer k-mesh than the energies' moved an energy of adsorption by up to 0.010 eV (0.7%), a wider cell (where the site was the same) by 0.01 eV (0.8%), and more held layers by 0.04 eV (3.3%), where the percentages are of those energies' mean size. By rev-vdW-DF2's static energies this ending would take up more Si even at the film's Si-poor limit, so a lone fragment here binds to a face that would probably be partly covered. The solid TiSi2 of a cycle's reactions is the usual form, against which this one's static energy is -0.015 eV an atom in rev-vdW-DF2. The film is taken to be this form of the crystal, though it may grow in another, or be amorphous.", "method": "Plane-wave PAW DFT. rev-vdW-DF2 made the structures and vibrations, from starts that learned potentials proposed, and r²SCAN+rVV10, optB88-vdW and RPBE are single points on those structures. optB88-vdW is close kin to rev-vdW-DF2, so their agreement shows little, and RPBE has no dispersion, so it binds large fragments too weakly. A star marks what is adsorbed. Each fragment is alone in its cell on a clean face, where a film that grows is crowded and rough. Energies are electronic, with no zero-point energy unless they say so. The slab is Ti30Si60, with its lowest 50 atoms held, in a cell of 1.36 nm² by 25 Å, with a dipole correction. Its k-mesh is 2×2 shifted for structures and 3×3 for energies, which are extrapolated from a Gaussian smearing of 0.2 eV. Each energy had a search for lower electronic states. rev-vdW-DF2's also tested for a magnet, and the other methods have spin only where it found one. Free molecules and solids were relaxed in rev-vdW-DF2 too, in cells and meshes of their own, and each method has one cutoff for them and the slab. Atoms count as bonded within 1.22 times the sum of their covalent radii plus 0.1 Å, and hollows of different stacking aren't told apart. Wavenumbers are with the slab held still, so by the reduced mass the stretch of a bond to one of its atoms is too low, by up to about half where that atom is much the lighter.", "search": "The learned potential PET-MAD relaxed 40 starts, which were made by docking it at random sites. It then tried 16 changes to the lowest. Another learned potential relaxed 96 more starts. DFT relaxed 4 of the proposed structures.", "known_errors": ["Against 9 binding energies of H, O and small molecules on Ru, Rh and Ir, derived from measurements, the mean absolute error was 0.33 eV (29% of the mean size) in rev-vdW-DF2, 0.49 (43%) in r²SCAN+rVV10, 0.33 (29%) in optB88-vdW and 0.29 (25%) in RPBE. In rev-vdW-DF2, all of them were too strong. RPBE's error is mostly that of NH₃ and two alkanes, which it binds too weakly or not at all. In rev-vdW-DF2, 7 differences between them of over 0.2 eV (0.61 on average) were 25% off, and 100% had the right sign. So rev-vdW-DF2 missed our pass mark (0.2 eV and 25%, with differences under 50% off and 85% right in sign). Trends between faces are barely tested. No measured case had a halogen, a precursor or a large ligand, or was on Mo or a compound.", "In all 26 whole reactions that were checked against tabulated enthalpies (of metal halides, carbonyls and RuO₄), all four methods put the way from the gaseous precursor to the film too far uphill, by a mean 1.6 to 1.9 eV a molecule (47% to 57% of the mean size). Their spread doesn't show this error, and how it's shared among the steps is unknown.", "A random 75 early fragments were searched again, about three times as hard and from another seed. In rev-vdW-DF2 that found a state over 0.1 eV lower (3% of a mean formation energy) in 6 of them, by at most 0.8 eV. The larger ones among them had had about 50 to 65 starts on PET-MAD, where later ones have 112."], "formation_energy_eV": {"reaction": "Ti(solid) + CH4(g) → Ti(CH3)* + 0.5 H2(g)", "rev-vdW-DF2": -0.37, "r²SCAN+rVV10": -0.54, "optB88-vdW": -0.34, "RPBE": -0.03, "range": "0.51 eV, 159% of their mean size (0.20 eV without RPBE)", "signs": "too near zero to tell"}, "in_rev-vdW-DF2": {"bonded": "Ti to 4 Si and 2 Ti; C to 1 Si", "bonds_to_the_slab_Å": {"Ti1–Si(s)": [2.55, 2.55, 2.56, 2.64], "Ti1–Ti(s)": [2.77, 2.77], "C2–Si(s)": [2.11]}, "own_bonds_Å": {"Ti1–C2": 2.22, "C2–H3": 1.12, "C2–H4": 1.12, "C2–H5": 1.1}, "bader_charge_e": 0.48, "bader_charges_e": {"Ti1": 1.05, "C2": -0.65, "H3": 0.0, "H4": 0.0, "H5": 0.09}, "work_function_eV": {"clean": 4.95, "with_it": 4.33}, "d_band_centre_of_the_bonded_atoms_when_clean_eV": 1.01, "largest_move_of_a_slab_atom_Å": 0.27, "wavenumbers_cm-1": "101 157 212 216 240 275 391 555 646 1155 1361 1400 2761 2838 3038", "poses_and_their_eV_above_it_on_the_structures_mesh": [["Ti to 4 Si and 2 Ti; C to 1 Si", 0.0], ["Ti to 4 Si and 2 Ti", 0.08], ["Ti to 4 Si and 2 Ti; C to 1 Si", 0.16]], "structure_Å": "Ti1 0.00 0.00 0.64; C2 1.11 1.28 2.08; H3 0.05 1.46 2.39; H4 1.43 0.26 2.39; H5 1.72 1.98 2.67; Si(s) -0.47 -0.54 -1.90; Ti(s) -0.64 2.01 -1.14; Ti(s) 2.08 -0.35 -1.14; Si(s) -2.39 0.06 -0.26; Si(s) 0.40 -2.35 -0.26; Si(s) 1.65 1.90 0.14"}, "run_times": ["a search for a fragment's poses with the learned potential PET-MAD (95 atoms): 245 s on 16 vCPUs (AMD EPYC).", "relaxations with a learned potential, and not DFT (95 atoms): 14 s on one shared H100.", "rev-vdW-DF2 relaxation of a slab, 5 runs (90 to 95 atoms): 52 to 1,072 s each on 16 vCPUs (AMD EPYC, Intel Xeon).", "rev-vdW-DF2 single point on a slab, with a search for lower electronic states, 4 runs (90 to 95 atoms): 31 to 685 s each on 16 vCPUs (AMD EPYC, Intel Xeon).", "r²SCAN+rVV10 single point on a slab, with a search for lower electronic states, 2 runs (90 to 95 atoms): 119 to 201 s each on 16 vCPUs (AMD EPYC, Intel Xeon).", "optB88-vdW single point on a slab, with a search for lower electronic states, 2 runs (90 to 95 atoms): 33 to 114 s each on 16 vCPUs (AMD EPYC, Intel Xeon).", "RPBE single point on a slab, with a search for lower electronic states, 2 runs (90 to 95 atoms): 44 to 97 s each on 16 vCPUs (AMD EPYC, Intel Xeon).", "rev-vdW-DF2 force constants of an adsorbate by finite differences in the DFT code (95 atoms): 454 s on 16 vCPUs (AMD EPYC)."]}